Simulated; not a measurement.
{"formula": "ScPd3Au2", "space_group": "Cmmm", "property": "Bader charges", "method": {"name": "r²SCAN, with Bader's analysis of the density", "program": "our DFT code", "known_error": "In our tests on over 100 crystals, our DFT code's and VASP's mean charges of an element differed by 0.01 e in the median, and by about 0.3 e at most, in perchlorates, where our DFT code's match a calculation with all the electrons."}, "notes": ["Sites are numbered by element in the order of the structure's list, and are given only where an element's atoms differ by 0.05 e or more.", "A Bader charge is not an oxidation state: in a salt it's usually smaller, and in an alloy it also counts how the atoms share the space.", "Our own script averages the atoms' charges, and gives any maximum of the density on a bond between two like atoms of a non-metal or metalloid to those atoms.", "Electrons between the atoms, as in an electride, count as an atom's unless the density has a maximum there.", "The values leave out spin–orbit coupling."], "values": {"mean_charges_e": {"Sc": 1.71, "Pd": -0.29, "Au": -0.42}, "charges_of_unlike_sites_e": {"Pd1": -0.41, "Pd2": -0.23}, "mean_basin_volumes_Å3": {"Sc": 9.8, "Pd": 16.8, "Au": 18.8}}, "structure": {"cell": {"a": 4.043, "b": 12.346, "c": 3.917}, "sites": [["Sc", "2a", 0, 0, 0], ["Pd", "2c", 0.5, 0, 0.5], ["Pd", "4j", 0, 0.1657, 0.5], ["Au", "4i", 0, 0.3366, 0]], "relaxed_in": "r²SCAN", "starting_structure": "a calculated one from the Alexandria database"}, "ground_state": {"method": "r²SCAN", "program": "our DFT code", "energy_above_hull_meV_per_atom": 0, "magnetic_order": "none"}, "run_times": {"this_property": ["Our DFT code, r²SCAN single point with Bader charges (6 atoms, 864 k-points): 24 s on 4 vCPUs (AMD EPYC)."]}}